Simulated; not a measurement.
{"formula": "Bi3Al5O12", "space_group": "Ia-3d", "property": "self-trapping of a carrier as a small polaron", "of": {"carrier": "hole"}, "method": {"name": "r²SCAN supercell at one k-point, searched from several distortions in PBEsol, with the carrier's self-interaction avoided by taking its energy from an orbital of the distorted, neutral cell and its forces from a run with a twentieth of it, and corrected for the cell's size", "program": "VASP 6.6.1, with our DFT code for the permittivities, and pydefect 0.10.1 for the correction", "known_error": "In 34 cases in oxides and halides, of which only three were free holes, it agreed with measurement on whether a carrier traps itself."}, "notes": ["The values leave out spin–orbit coupling.", "The remaining notes are on the crystal's structure and ground state.", "With spin–orbit coupling a gap in r²SCAN is usually too narrow, so it needn't be nearer the real one than the gap without."], "caution": "Some of these results are doubtful; see the notes after them.", "structure": {"cell": {"a": 12.269}, "sites": [["Bi", "24c", 0.125, 0, 0.25], ["Al", "16a", 0, 0, 0], ["Al", "24d", 0.375, 0, 0.25], ["O", "96h", 0.0343, 0.0464, 0.6468]], "relaxed_in": "r²SCAN", "starting_structure": "a calculated one from the Alexandria database"}, "values": {"trapping_energy_eV": null}, "ground_state": {"method": "r²SCAN", "program": "our DFT code", "energy_above_hull_meV_per_atom": 59, "magnetic_order": "none"}, "notes_on_the_results": {"notes": ["The supercell has 80 atoms, and its images lie 10.6 Å apart. In that cell, at one mean-value k-point, away from Γ, VASP relaxed five starting distortions with PBEsol, and then with r²SCAN the lowest that stayed localised. In r²SCAN, at that k-point, the undistorted cell's highest filled orbital is 79% on O and 21% on Bi, counting only what lies within spheres about the atoms. The hole's level is the energy of the highest filled orbital of the distorted, neutral cell.", "The numbers below aren't settled, and the hole may not be trapped at all, since it is spread over many atoms, and bound only by the correction for the cell's size.", "The hole traps itself, and gains 0.30 eV over a free one at the valence-band top. Its level lies 0.99 eV above that edge, and the distortion costs 0.69 eV of that.", "22% of its orbital is on one Bi, with 44% in all on four O nearby. The Bi's 8 bonds to O, of 2.40 to 2.55 Å, shorten by between 0.02 and 0.08 Å.", "These energies already include pydefect's correction for the cell's small size, mostly for the ions' polarisation beyond it. It lowers the hole's energy by 0.37 eV and deepens its level by 0.75 eV, but those parts depend on the supercell, and only the totals belong to the crystal. The correction uses a high-frequency permittivity of 4.5, and a static permittivity of 35.", "Hopping barrier: not settled, since at a hop's midpoint the carrier spreads too far for this cell to show whether it is still bound.", "The remaining notes are on the crystal's structure and ground state.", "The ground state's band edges weren't searched for again with spin–orbit coupling, so its gap with that may be too wide.", "Without spin–orbit coupling, a wide gap in r²SCAN of an oxide of Bi is typically within about 10% of the measured edge of absorption."]}, "run_times": {"this_property": ["Our DFT code, r²SCAN single point (80 atoms, 3×3×3 k-mesh): 10 s on 16 vCPUs (AMD EPYC).", "Our DFT code, r²SCAN DFPT Γ-point phonons, permittivity and Born charges with their ground state (80 atoms, 3×3×3 k-mesh, further k-points of its own for the field's response): 4.6 min on 16 vCPUs (AMD EPYC).", "pydefect, finite-size charge corrections, 6 runs: 2 to 4 s each on 4 vCPUs, summing to 19 s."]}}